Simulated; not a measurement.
{"formula": "Li6Po2Se", "space_group": "I4/mmm", "property": "refractive index and optical absorption", "method": {"name": "r²SCAN by independent particles, moved to HSE06's gap, without excitons, local fields, phonons or spin–orbit coupling", "program": "dft", "known_error": "In our tests on 54 crystals with direct gaps over 1.2 eV, it missed the refractive index measured below the gap by 3% on average, while Abbe numbers were about a quarter too high, and absorption near the edge was often only half the measured."}, "notes": ["If p, d or f levels of Po form a band edge, spin–orbit coupling mixes them, which can shrink the spread between polarisations.", "The onsets share the error of HSE06's gap. We have no test against measurement on compounds of Po or At, and in our tests on 56 of Tl, Pb or Bi, HSE06 without spin–orbit coupling missed the measured gap by 0.5 eV on average, and was usually too wide.", "The remaining notes are on the crystal's structure and ground state.", "Nearly all the compounds of Po from which the hull is built are copies of like elements' compounds, so a missing competing phase is likelier than usual.", "Without spin–orbit coupling, the gap in r²SCAN of a compound of Pb, Bi or Po can be far wider than the real one, as it is in PbTe and Bi₂Te₃.", "With spin–orbit coupling a gap in r²SCAN is usually too narrow, so it needn't be nearer the real one than the gap without."], "caution": "Some of these results are doubtful; see the notes after them.", "structure": {"cell": {"a": 4.557, "c": 19.591}, "sites": [["Li", "4d", 0, 0.5, 0.25], ["Li", "8g", 0, 0.5, 0.0746], ["Po", "4e", 0, 0, 0.3378], ["Se", "2a", 0, 0, 0]], "relaxed_in": "r²SCAN", "starting_structure": "a guess, made by putting other elements into another crystal's structure, with its cell estimated from like compounds, by learned potentials and a fit to DFT's volumes"}, "values": {"refractive_index_at_long_wavelengths": 2.25, "electronic_permittivity": 5.07, "refractive_index_at_589_nm": 2.39, "refractive_index_at_589_nm_by_polarisation": {"across c": 2.38, "along c": 2.41}, "birefringence_at_long_wavelengths": 0.019, "birefringence_at_589_nm": 0.023, "abbe_number": 11, "onset_of_direct_absorption_at_1_per_μm_eV": 2.9, "onset_above_band_gap_eV": 0.1, "onset_of_direct_absorption_at_10_per_μm_eV": 3.96, "direct_absorption_at_589_nm_per_μm": 0, "efficiency_of_an_ideal_solar_cell_0.5_μm_thick_by_direct_absorption_percent": 5.5}, "ground_state": {"method": "r²SCAN", "program": "dft", "energy_above_hull_meV_per_atom": 26, "magnetic_order": "none"}, "notes_on_the_results": {"notes": ["Every transition is moved up by 0.16 eV, which makes the least direct gap 2.80 eV, as in HSE06. That is also its band gap.", "The transition across r²SCAN's least direct gap, at Γ, is allowed: its Kane energy 2|p|²/m is 3.54 eV, as a mean over polarisations (5.3 across c and 0.00 along c). That is summed over the 2 transitions within about 0.03 eV of the lowest.", "Some polarisation reaches 1 per μm at 2.85 eV, and at 3.04 eV all of them do, a spread of 0.19 eV. By axis, it is first reached at 2.85 eV across c and 3.04 eV along c.", "Up to 10 eV, the mean ε₂, smoothed by 0.1 eV, has a peak of 13 at 5.6 eV.", "Sunlight (AM1.5G) offers 3.1 mA/cm² above the band gap of 2.80 eV, of which a film 500 nm thick on a mirror, with no reflection at its front, absorbs 2.4. With only the radiative loss of a perfect absorber with that gap, a film's efficiency would be 5.5%.", "Spin–orbit coupling, which is left out, narrows the least direct gap by 0.73 eV, and may move the onsets by as much. The absorption at 589 nm could then be much stronger. The Abbe number would be lower, with the edge so near to blue light. A solar cell's efficiency could be far from this one."]}, "run_times": {"this_property": ["HSE06 single point with band energies (9 atoms, 75 k-points, bands at 5 k-points): 35 s on 16 vCPUs (Intel Xeon).", "r²SCAN single point with independent-particle optics, 2 runs (9 atoms, 72 k-points): 11 s (1 k-point for the optics, 18 empty bands) and 72 s (39 empty bands, k·p interpolation between the k-points) on 4 vCPUs (Intel Xeon).", "Together these used 15 vCPU-minutes."]}}